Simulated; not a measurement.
{"reaction": "[Al(H₂O)₆]³⁺ + C₃H₂O₄²⁻ ⇌ [Al(C₃H₂O₄)(H₂O)₄]⁺ + 2 H₂O", "what": "Binding of C₃H₂O₄²⁻, to give Al(III) with 1 × malonate, at a net charge of +1", "ligand": {"name": "malonate", "as_a_neutral_molecule": "C₃H₄O₄", "SMILES_without_its_movable_protons,_and_with_its_donors_numbered": "[O-:1]C(=[O:2])CC([O-:3])=[O:4]"}, "about": "An equilibrium in water at 25 °C and infinite dilution, of the sort that decides what wet etches, cleans and polishes dissolve and keep in solution. A complex here has one central atom, and is given in its lowest form found, with whatever number of bound waters that has. Ions and ligands are crossed to fill series, so many of these species would really precipitate, polymerise or react further, or form too slowly to be seen, and none of that is considered.", "series": ["Binding of C₃H₂O₄²⁻, to give M(III) with 1 × malonate, at a net charge of +1", "Binding of L, with a charge of −2, to give Al(III) with 1 × L, at a net charge of +1", "Binding of C₃H₂O₄²⁻, to give Al(III) with n × malonate, at a net charge of +3 − 2n"], "method": {"solvent": "There are two models of the water, both inside a continuum. The fuller one gives each solute 12 explicit outer waters, beyond any that are bound to its centre. The other has no outer waters. The continuum has no hydrogen bonds, and hydrates small or highly charged ions too weakly, so without outer waters a reaction that neutralises charge is often too favourable by many powers of ten.", "structures": "The learned potential OrbMol-v2, with a cheap continuum and corrections from DFT, searched the number of bound waters, the donors, the protons' places, the shape and the conformation. The lowest forms were then relaxed in B3LYP-D4 by PySCF, in C-PCM water with SMD's radii, with def2-SVP on H to F, def2-TZVP on heavier atoms (less the main groups' f functions), and diffuse functions on N, chalcogens and halogens. They were ranked by their free energy in ωB97M-V, the main method, less 8 kJ/mol for each bound water, which is our estimate of its gain from outer waters. The lowest was given outer waters, as were any close second and any likely form with one or two more bound waters, which may last only among outer ones. The lowest of those was then taken, by that method and the potential's vibrations, or by DFT's own where those were in doubt. It's used in every method. The model with no outer waters uses the form from which that cluster was begun, which needn't be its own lowest. Except under its clusters, a species is described below as it is with no outer waters.", "outer_waters": "The learned potential searched about 250 arrangements of the outer waters on that form, and B3LYP-D4 relaxed the whole of the likeliest cluster in which the solute keeps its protons and ligands. Its vibrations are from one-sided differences of DFT's forces, less the potential's estimate of their anharmonic error. A solute X has the chemical potential of X(H₂O)₁₂, less that of (H₂O)₁₂ at a twelfth of the liquid's concentration. One minimum so stands for the liquid's many arrangements. Bound waters may come off as it relaxes, which leaves more than 12 outer ones, and those further ones are subtracted at water's own chemical potential. The solute's conformation isn't searched again among the waters, so it may keep an inner hydrogen bond that they would really open. A free ligand, or an ion with only water's ligands, usually has the mean of two or three independent searches. Any CCSD(T) value with outer waters is ωB97M-V's, plus what CCSD(T) changes in the reaction without them, in which each proton is for this counted as H₃O⁺ less H₂O. There is none if a species has another form among the waters.", "free_energies": "All methods share the terms for nuclear motion: a rigid rotor with B3LYP-D4's unscaled harmonic vibrations, from differences of its forces, with Grimme's free-rotor entropy for modes under about 100 cm⁻¹. Small imaginary wavenumbers, which waters' nearly free turns often give, count as real. The terms include the spin's multiplicity and the symmetry number, which for a complex and its clusters is that of its donors on the nearest ideal polyhedron, halved if it's chiral and its ligand isn't. A linear complex has the whole molecule's, if that is larger. Other forms, conformers and orbital degeneracy aren't counted. Solutes are at 1 mol/L, and water is the pure liquid.", "energies": "Final energies are single points by PySCF, in the def2-TZVPD basis with density fitting, in SMD's continuum of water at 25 °C, with SMD18's radii for Br and I and at least 2 Å for each metal. Elements past Kr have def2's scalar-relativistic core potentials, and there is no other relativity, no spin–orbit coupling and no counterpoise correction. The second continuum is C-PCM, with 1.2 times the van der Waals radii (1.32 Å for H, and at least 2.4 Å for metals) and no surface tensions. The values in a vacuum are on the same structures. There most ions with two or more negative charges don't bind their last electrons, which only the basis holds in. CCSD(T) is a composite estimate of its basis limit in a vacuum, with ωB97M-V's solvation energy added: Hartree–Fock in quadruple zeta, MP2's correlation extrapolated from triple and quadruple zeta (both by PySCF), and Psi4's DLPNO-CCSD(T) less its local MP2 in triple zeta, with its normal cut-offs, but for a tight one on pairs and looser ones on triples. The bases are jun-cc-pV(n+d)Z for H, B to F and Al to Cl, cc-pwCVnZ for the d block, and aug-cc-pwCVnZ less its highest diffuse shell for the heavier p block, with core potentials from Cu on. The d block's outer cores and the heavier p block's d shells are correlated, and other cores are frozen. On 14 small reactions of ours, the local approximation was 0.014 eV (0.6% of their mean size) from canonical CCSD(T) on average, and at most 0.04 eV (3%), and bound every complex a little too weakly.", "water": "With outer waters, a water molecule's chemical potential is the step from (H₂O)₁₂ to (H₂O)₁₃, by the means of about 16 searches of each. Without them, it's that of one molecule in the continuum, at 55.34 mol/L.", "properties": "Charges, spins and Wiberg's bond orders are of ωB97M-V's orbitals in SMD, in intrinsic atomic orbitals that are built on the free atoms' Hartree–Fock orbitals. The frontier levels are that calculation's too, where the lowest empty one is often a diffuse state, and the dipole is about the centre of mass.", "tests": "Of 464 species that were searched again with twice the starts, 13 came out over 14 kJ/mol lower with outer waters, which is 2.5 powers of ten in a constant, and 13 as much higher. The largest fall was 25 kJ/mol. Of 925 searches of outer waters on ions that had several, 1 ended over 25 kJ/mol above their middle one, or the lower of two. Such a stray is left out, but wouldn't be noticed in a complex with a ligand, which nearly always has only one. In 189 reactions with no outer waters, ωB97M-V/def2-QZVPPD was 2.9 kJ/mol from the main method on average (4.2% of their free energies' mean size). In 189 reactions with no outer waters, ωB97M-V by Psi4 was 0.9 kJ/mol from the main method on average (1.3% of their free energies' mean size).", "runs": "The runs below include those on rival forms, whose warnings needn't apply to the forms that are used."}, "results": [{"model": "with 12 outer waters", "equation": "[Al(H₂O)₆]³⁺ + C₃H₂O₄²⁻ ⇌ [Al(C₃H₂O₄)(H₂O)₄]⁺ + 2 H₂O", "known_error": "Against 553 binding constants that were measured, or follow from measured constants, ωB97M-V's values with 12 outer waters were 2.5 powers of ten off on average (50% of their mean size), with a mean error of +1.8. The other methods' average misses were: PBE0-D3(BJ) 3.3, r²SCAN-D4 2.9, CCSD(T) 2.5 (on 131). Between like-charged cases that differ only in the ion or the ligand, the 2741 changes were off by 67% of their measured mean size, and 92% of the 1754 of a power of ten or more had the right sign. Within one oxidation state, the 2708 changes were off by 67% of their measured mean size, and 92% of the 1736 of a power of ten or more had the right sign. The check of ωB97M-V, whose marks were 2 powers of ten, 50% and 85%, was missed. For the 172 with a ligand that we class, like this one, as binding by two donors, the mean error was +2.3, with a standard deviation of 1.8. For the 22 with this case's charges, the mean error was +1.6, with a standard deviation of 1.7. For the 10 with this ion, the mean error was +3.8, with a standard deviation of 4.7. For the 6 with this ligand, the mean error was +1.2, with a standard deviation of 2.1.", "scatter": "Independent searches of one solute's outer waters scatter by about 6 kJ/mol, which here is a standard deviation of about 1.3 in the value.", "log₁₀ K of binding": {"ωB97M-V": 10.9, "PBE0-D3(BJ)": 12.9, "r²SCAN-D4": 11.3, "CCSD(T)": 12.3}, "agreement": "The 4 methods agree in sign, and span 2.0, or 18% of ωB97M-V's value. They share the structures and the model of the water, whose errors aren't in that spread."}, {"model": "with no outer waters", "equation": "[Al(H₂O)₆]³⁺ + C₃H₂O₄²⁻ ⇌ [Al(C₃H₂O₄)(H₂O)₄]⁺ + 2 H₂O", "known_error": "Against 553 binding constants that were measured, or follow from measured constants, ωB97M-V's values with no outer waters were 9.3 powers of ten off on average (185% of their mean size), with a mean error of +9.3. The other methods' average misses were: PBE0-D3(BJ) 10.0, r²SCAN-D4 10.1, LC-ωPBE-D3(BJ) 10.4, CCSD(T) 9.1 (on 188). Between like-charged cases that differ only in the ion or the ligand, the 2741 changes were off by 121% of their measured mean size, and 93% of the 1754 of a power of ten or more had the right sign. Within one oxidation state, the 2708 changes were off by 120% of their measured mean size, and 93% of the 1736 of a power of ten or more had the right sign. The check of ωB97M-V, whose marks were 2 powers of ten, 50% and 85%, was missed. For the 172 with a ligand that we class, like this one, as binding by two donors, the mean error was +9.8, with a standard deviation of 4.6. For the 22 with this case's charges, the mean error was +14.4, with a standard deviation of 6.3. For the 10 with this ion, the mean error was +20.4, with a standard deviation of 11.9. For the 6 with this ligand, the mean error was +11.8, with a standard deviation of 3.9.", "log₁₀ K of binding": {"ωB97M-V": 25.5, "PBE0-D3(BJ)": 25.8, "r²SCAN-D4": 25.3, "LC-ωPBE-D3(BJ)": 25.9, "CCSD(T)": 27.0}, "agreement": "The 5 methods agree in sign, and span 1.7, or 7% of ωB97M-V's value. They share the structures and the model of the water, whose errors aren't in that spread.", "in_another_continuum": {"ωB97M-V in C-PCM": 38.2}}], "free_energy's_parts_kJ_per_mol": {"ωB97M-V energy in a vacuum": -2430.2, "ωB97M-V SMD solvation": 2296.9, "B3LYP-D4 nuclear motion, with spin and symmetry": -12.3, "total with no outer waters": -145.7, "ωB97M-V change to the model with outer waters": 83.7, "total with 12 outer waters": -61.9}, "species": [{"species": "[Al(H₂O)₆]³⁺", "spin": "singlet", "coordination_number": 6, "shape": "octahedral", "bonds_to_the_centre": [{"donor": "H₂O", "B3LYP-D4_lengths_Å": [1.901, 1.901, 1.902, 1.902, 1.902, 1.903], "ωB97M-V_bond_orders": [0.38, 0.38, 0.38, 0.38, 0.37, 0.38]}], "ωB97M-V_charges_e": {"Al": 1.6, "H₂O, on average": 0.23}, "most_positive_proton": {"on": "O", "ωB97M-V_charge_e": 0.462, "B3LYP-D4_bond_length_Å": 0.973}, "ωB97M-V_levels_eV": {"highest filled": -13.354, "lowest empty": 0.156}, "ωB97M-V_dipole_D": 2.11, "ωB97M-V_SMD_solvation_energy_kJ_per_mol": -1971.8, "CCSD_T1_diagnostic": 0.008, "B3LYP-D4_zero_point_energy_kJ_per_mol": 400.5, "B3LYP-D4_symmetric_stretch_of_the_bonds_to_the_centre_cm⁻¹": 475, "symmetry_number": 24, "searched": {"relaxations by the learned potential": 264, "constitutions ranked by DFT": 7, "forms that DFT began to relax": 2}, "its_clusters_with_outer_waters": [{"hydrogen_bonds_given_to_the_outer_waters": 12, "hydrogen_bonds_taken_from_them": 1, "ωB97M-V_charge_on_them_e": 1.05, "B3LYP-D4_bonds_to_the_centre_Å": {"H₂O": [1.897, 1.899, 1.904, 1.906, 1.91, 1.936]}, "ωB97M-V_chemical_potential_less_that_with_no_outer_waters_kJ_per_mol": -100.9}, {"hydrogen_bonds_given_to_the_outer_waters": 12, "hydrogen_bonds_taken_from_them": 1, "ωB97M-V_charge_on_them_e": 1.06, "B3LYP-D4_bonds_to_the_centre_Å": {"H₂O": [1.897, 1.903, 1.908, 1.912, 1.913, 1.917]}, "ωB97M-V_chemical_potential_less_that_with_no_outer_waters_kJ_per_mol": -102.1}, {"hydrogen_bonds_given_to_the_outer_waters": 12, "hydrogen_bonds_taken_from_them": 1, "ωB97M-V_charge_on_them_e": 1.04, "B3LYP-D4_bonds_to_the_centre_Å": {"H₂O": [1.903, 1.906, 1.907, 1.907, 1.916, 1.925]}, "ωB97M-V_chemical_potential_less_that_with_no_outer_waters_kJ_per_mol": -100.4}]}, {"species": "C₃H₂O₄²⁻", "spin": "singlet", "ωB97M-V_most_negative_donor's_charge_e": -0.79, "ωB97M-V_levels_eV": {"highest filled": -9.178, "lowest empty": 1.145}, "ωB97M-V_dipole_D": 4.65, "ωB97M-V_SMD_solvation_energy_kJ_per_mol": -908.0, "CCSD_T1_diagnostic": 0.0183, "B3LYP-D4_zero_point_energy_kJ_per_mol": 134.9, "symmetry_number": 1, "searched": {"relaxations by the learned potential": 176, "constitutions ranked by DFT": 1, "forms that DFT began to relax": 2}, "its_clusters_with_outer_waters": [{"hydrogen_bonds_given_to_the_outer_waters": 0, "hydrogen_bonds_taken_from_them": 9, "ωB97M-V_charge_on_them_e": -0.65, "ωB97M-V_chemical_potential_less_that_with_no_outer_waters_kJ_per_mol": -29.5}, {"hydrogen_bonds_given_to_the_outer_waters": 0, "hydrogen_bonds_taken_from_them": 9, "ωB97M-V_charge_on_them_e": -0.65, "ωB97M-V_chemical_potential_less_that_with_no_outer_waters_kJ_per_mol": -34.2}, {"hydrogen_bonds_given_to_the_outer_waters": 0, "hydrogen_bonds_taken_from_them": 9, "ωB97M-V_charge_on_them_e": -0.63, "ωB97M-V_chemical_potential_less_that_with_no_outer_waters_kJ_per_mol": -34.3}]}, {"species": "[Al(C₃H₂O₄)(H₂O)₄]⁺", "spin": "singlet", "coordination_number": 6, "shape": "octahedral", "opposite_each_other": ["H₂O and H₂O", "H₂O and carboxyl O of C₃H₂O₄", "H₂O and carboxyl O of C₃H₂O₄"], "bonds_to_the_centre": [{"donor": "carboxyl O of C₃H₂O₄", "B3LYP-D4_lengths_Å": [1.828, 1.836], "ωB97M-V_bond_orders": [0.46, 0.45]}, {"donor": "H₂O", "B3LYP-D4_lengths_Å": [1.924, 1.944, 1.945, 1.947], "ωB97M-V_bond_orders": [0.35, 0.35, 0.34, 0.35]}], "ωB97M-V_charges_e": {"Al": 1.51, "C₃H₂O₄": -1.38, "H₂O, on average": 0.22}, "most_positive_proton": {"on": "O", "ωB97M-V_charge_e": 0.456, "B3LYP-D4_bond_length_Å": 0.972}, "ωB97M-V_levels_eV": {"highest filled": -10.139, "lowest empty": 0.393}, "ωB97M-V_dipole_D": 23.25, "ωB97M-V_SMD_solvation_energy_kJ_per_mol": -521.3, "CCSD_T1_diagnostic": 0.0135, "B3LYP-D4_zero_point_energy_kJ_per_mol": 412.0, "symmetry_number": 2, "searched": {"relaxations by the learned potential": 660, "constitutions ranked by DFT": 67, "forms that DFT began to relax": 11}, "other_forms": [{"form": "[Al(C₃H₃O₄)(OH)(H₂O)₄]⁺", "spin": "singlet", "shape": "octahedral", "donors": {"carboxyl O of C₃H₃O₄": 1, "H₂O": 4, "OH": 1}, "the_ligands'_movable_protons_are_on": {"carboxyl O": 1}, "free_energy_above_it_with_no_outer_waters_kJ_per_mol": {"ωB97M-V": 39.2, "PBE0-D3(BJ)": 35.1, "r²SCAN-D4": 29.5, "LC-ωPBE-D3(BJ)": 41.5}}], "B3LYP-D4_harmonic_wavenumbers_cm⁻¹": "59 70 91 96 124 140 150 172 173 196 215 221 242 256 288 305 309 324 340 349 382 392 419 424 449 496 502 516 567 652 688 694 713 726 752 815 968 969 993 1179 1299 1336 1379 1410 1573 1583 1588 1593 1651 1682 3044 3160 3732 3734 3735 3739 3804 3806 3808 3810", "B3LYP-D4_atoms_Å": "Al 0.000 0.000 0.000; O -2.316 -0.419 -3.192; C -1.534 0.088 -2.386; O -1.222 -0.493 -1.267; C -0.939 1.462 -2.665; C 0.498 1.702 -2.221; O 0.881 1.178 -1.098; O 1.242 2.406 -2.907; H -1.558 2.183 -2.098; H -1.046 1.704 -3.728; O 1.147 -1.496 -0.487; O -0.760 -1.222 1.308; O -1.192 1.362 0.710; O 1.254 0.488 1.375; H 1.042 -1.862 -1.383; H 2.102 -1.433 -0.316; H -1.675 -1.094 1.610; H -0.630 -2.177 1.184; H -2.142 1.321 0.506; H -1.103 1.677 1.625; H 1.452 -0.104 2.120; H 2.069 0.965 1.145", "its_clusters_with_outer_waters": [{"hydrogen_bonds_given_to_the_outer_waters": 8, "hydrogen_bonds_taken_from_them": 3, "ωB97M-V_charge_on_them_e": 0.55, "B3LYP-D4_bonds_to_the_centre_Å": {"carboxyl O of C₃H₂O₄": [1.878, 1.88], "H₂O": [1.892, 1.904, 1.912, 1.93]}, "ωB97M-V_chemical_potential_less_that_with_no_outer_waters_kJ_per_mol": -68.2}], "the_first_cluster's_B3LYP-D4_atoms_Å": "Al 0.000 0.000 0.000; O -1.462 -0.215 -3.647; C -1.122 0.371 -2.612; O -1.175 -0.204 -1.453; C -0.648 1.810 -2.648; C 0.645 2.092 -1.891; O 0.946 1.359 -0.886; O 1.357 3.044 -2.259; H -1.426 2.417 -2.151; H -0.555 2.163 -3.680; O 1.089 -1.357 -0.835; O -0.952 -1.331 0.972; O -1.151 1.313 0.780; O 1.259 0.173 1.401; H 0.681 -1.869 -1.586; H 1.634 -1.991 -0.298; H -1.177 -1.115 1.922; H -0.684 -2.288 0.942; H -2.135 1.186 0.857; H -0.832 1.990 1.441; H 1.552 -0.539 2.030; H 1.775 1.010 1.565; O -4.133 -0.165 3.432; H -4.429 0.535 4.034; H -4.112 0.252 2.536; O -0.025 -2.637 -2.941; H -0.654 -1.962 -3.271; H -0.582 -3.383 -2.668; O -3.784 0.828 0.904; H -4.366 1.528 0.572; H -3.856 0.079 0.252; O -3.691 -1.202 -0.883; H -2.757 -1.009 -1.128; H -3.662 -2.065 -0.442; O 3.291 3.687 -0.442; H 4.134 3.333 -0.765; H 2.623 3.432 -1.132; O -0.185 -3.892 1.112; H -0.592 -4.594 0.583; H 0.766 -3.859 0.856; O -0.160 3.160 2.397; H -0.325 3.028 3.343; H 0.808 3.005 2.278; O -0.073 -3.144 3.839; H -0.686 -2.377 3.837; H -0.213 -3.564 2.964; O -1.517 -0.790 3.516; H -1.021 -0.010 3.809; H -2.479 -0.543 3.579; O 2.101 -1.783 3.005; H 2.736 -1.581 3.708; H 1.351 -2.287 3.426; O 2.405 -3.126 0.680; H 3.258 -3.522 0.449; H 2.510 -2.694 1.564; O 2.455 2.504 1.827; H 3.145 2.586 2.502; H 2.811 2.939 1.002"}], "run_times": ["a search by a learned potential (OrbMol-v2, with a cheap continuum), with single points by B3LYP-D4 in C-PCM water in PySCF, 3 runs (3 to 22 atoms): 18 to 154 s each on 8 vCPUs (AMD EPYC).", "relaxation of the likeliest forms by B3LYP-D4 in C-PCM water, in PySCF, 3 runs (19 to 25 atoms): 181 to 873 s each on 8 vCPUs (AMD EPYC).", "a search by a learned potential (OrbMol-v2, with a cheap continuum), with single points and forces by B3LYP-D4 in C-PCM water in PySCF (22 atoms): 209 s on 8 vCPUs (AMD EPYC).", "relaxation of the likeliest forms by B3LYP-D4 in C-PCM water, in PySCF, 2 runs (3 to 9 atoms): 17 to 71 s each on 4 vCPUs (AMD EPYC).", "vibrations by B3LYP-D4 in C-PCM water, in PySCF, 2 runs (3 to 9 atoms): 5 to 139 s each on 4 vCPUs (AMD EPYC).", "def2-TZVPD single points in PySCF, in four functionals in SMD water, and in ωB97M-V also in C-PCM and a vacuum, 9 runs (3 to 25 atoms): 11 to 1,437 s each on 4 vCPUs (AMD EPYC).", "vibrations by B3LYP-D4 in C-PCM water, in PySCF, 3 runs (19 to 25 atoms): 289 to 778 s each on 16 vCPUs (AMD EPYC).", "a search of outer waters by a learned potential (OrbMol-v2, with a cheap continuum), 7 runs (45 to 58 atoms): 811 to 1,161 s each on 32 vCPUs (AMD EPYC, Intel Xeon).", "relaxation with outer waters by B3LYP-D4 in C-PCM water, in PySCF, 7 runs (45 to 58 atoms): 663 to 1,426 s each on 16 vCPUs (AMD EPYC, Intel Xeon).", "vibrations with outer waters by B3LYP-D4 in C-PCM water, in PySCF, 12 runs (45 to 58 atoms): 1,426 to 3,303 s each on 32 vCPUs (AMD EPYC, Intel Xeon).", "def2-TZVPD single points in PySCF, in three functionals in SMD water, 6 runs (45 to 55 atoms): 601 to 2,255 s each on 16 vCPUs (AMD EPYC).", "a search by a learned potential (OrbMol-v2, with a cheap continuum), with single points by B3LYP-D4 in C-PCM water in PySCF (25 atoms): 405 s on 16 vCPUs (AMD EPYC).", "a search by a learned potential (OrbMol-v2, with a cheap continuum), with single points and forces by B3LYP-D4 in C-PCM water in PySCF, 2 runs (25 atoms): 414 to 498 s each on 16 vCPUs (AMD EPYC, Intel Xeon).", "def2-TZVPD single points in PySCF, in three functionals in SMD water (58 atoms): 962 s on 32 vCPUs (Intel Xeon)."]}